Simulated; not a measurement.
{"formula": "Ca2MgO3", "space_group": "P-3m1", "property": "doping limits", "method": {"name": "r²SCAN supercells of the charged native defects, at one k-point, corrected for their size, and set against HSE06's band edges", "program": "VASP 6.6.1, with our DFT code for the band edges and the permittivity, and pydefect 0.10.1 for the correction", "known_error": "Where two crystals' limits differed by 0.75 eV or more, the one with the lower value had reached the higher measured carrier density in 26 of 26 p-type pairs, mostly against three oxides, and 36 of 47 n-type ones, and in wide gaps the limits can be too hopeful by 0.7 eV or more."}, "notes": ["The limits are from vacancies of Ca, Mg and O; interstitial Ca, Mg and O; the antisites O on Ca, O on Mg, Ca on O and Mg on O. Net charges are in brackets, with any spin. With its electrons paired, each is taken at its usual charges, or, if it has none, at growing charges of both signs, up to one that is too great for it, and beyond 4 only as far as its ions' full charges lead. Unpaired electrons are tried where one of those states has a level for them. A listed state needn't be the defect's stable one anywhere in the gap, and at a high charge may include carriers that the host traps beside it. The supercell has 54 atoms, and its images lie 9.8 Å apart. There, at one mean-value k-point, away from Γ, VASP relaxed 82 defect structures with PBEsol, and then, with r²SCAN, each defect's best at each charge that it held. A relaxation stops, often at its first step in the second functional, once it is predicted to gain under 4 meV more in the first or 8 meV in the second, and that gain is counted. One that runs out of steps may have up to 50 meV left. The size correction (after Kumagai and Oba) uses a static permittivity of 13.2 to 13.9 by axis.", "A limit is the Fermi level at which the first of these native defects costs nothing, and says nothing of whether a dopant dissolves or is shallow.", "The remaining notes are on the crystal's structure and ground state.", "The gap in r²SCAN is typically 20 to 30% too narrow, by our tests."], "caution": "Some of these results are doubtful; see the notes after them.", "structure": {"cell": {"a": 3.257, "c": 7.999}, "sites": [["Ca", "2d", "1/3", "2/3", 0.323], ["Mg", "1a", 0, 0, 0], ["O", "1b", 0, 0, 0.5], ["O", "2d", "1/3", "2/3", 0.8536]], "relaxed_in": "r²SCAN", "starting_structure": "a calculated one from the Open Quantum Materials Database"}, "values": {"host_band_gap_eV": 5.73, "p_type_limit_above_valence_band_eV": 0.22, "n_type_limit_below_conduction_band_eV": 0.53, "growth_for_these_limits": "the best for each doping", "are_only_lower_bounds": true}, "ground_state": {"method": "r²SCAN", "program": "our DFT code", "energy_above_hull_meV_per_atom": 80, "magnetic_order": "none"}, "notes_on_the_results": {"notes": ["Aligned by the mean electrostatic potential, HSE06's valence-band top lies 0.76 eV below r²SCAN's, and its conduction-band bottom 0.38 eV above r²SCAN's, whose gap is 4.59 eV with the supercell's settings. The chemical potentials are bounded by the crystal's competing phases, calculated in our DFT code with r²SCAN at 0 K, and by O₂ at 1000 K and 1 bar, with free energies from CODATA and the NIST-JANAF tables. Any lower form of its own formula is ignored. These energies put the crystal 80 meV per atom above its competing phases of other formulas, so it is taken as level with them, which narrows the chemical potentials' range or fixes them. No growth is in equilibrium with so unstable a crystal. Its own atoms' chemical potentials are on average 0.08 eV higher than those that are used, and one element's may be many times that, which could shift a limit either way.", "p-type limit: 0.22 eV, counted from the valence-band top into the gap. With the Fermi level there, the O vacancy (2+) costs nothing. This is with chemical potentials, counted from the elements at 0 K, of −5.34 eV for Ca, −4.85 eV for Mg and −1.10 eV for O, in equilibrium with O₂ gas at 1000 K and 1 bar, solid CaO from the Materials Project and solid MgO from the Materials Project.", "In that growth, with the Fermi level at the valence-band top, the formation energies, in the order in which the donors would pin it, are −0.44 eV for the O vacancy (2+), 1.10 eV for interstitial Mg (2+), 3.22 eV for Mg on O (4+), 3.86 eV for Ca on O (4+), 3.96 eV for Mg on O (3+, spin 1/2), 3.77 eV for interstitial Ca (2+), 3.77 eV for O on Ca (2+), 5.78 eV for Ca on O (3+, spin 1/2), 2.09 eV for the O vacancy (+, spin 1/2), 6.25 eV for Mg on O (2+), 6.37 eV for O on Mg (2+), 3.88 eV for O on Ca (+, spin 1/2), 9.12 eV for Ca on O (2+) and 13.63 eV for Ca on O (+, spin 1/2). Around the O vacancy (2+), its 3 nearest Mg (at first 2.22 Å away) move about 0.25 Å outwards, and its 3 nearest Ca (at first 2.35 Å away) move about 0.15 Å outwards.", "n-type limit: 0.53 eV, counted from the conduction-band bottom into the gap. With the Fermi level there, the Ca vacancy (2−) costs nothing. This is with chemical potentials, counted from the elements at 0 K, of −0.49 eV for Ca, 0.00 eV for Mg and −5.95 eV for O, in equilibrium with elemental Mg, solid CaO from the Materials Project and solid MgO from the Materials Project.", "In that growth, with the Fermi level at the conduction-band bottom, the formation energies, in the order in which the acceptors would pin it, are −1.07 eV for the Ca vacancy (2−), −0.51 eV for the Mg vacancy (2−), 3.45 eV for O on Ca (4−), 4.90 eV for O on Mg (4−), 4.02 eV for O on Ca (3−, spin 1/2), 2.94 eV for interstitial O (2−), 5.38 eV for O on Mg (3−, spin 1/2), 5.67 eV for O on Ca (2−), 6.66 eV for O on Mg (2−), 3.94 eV for the Mg vacancy (−, spin 1/2), 9.90 eV for Mg on O (2−), 5.24 eV for interstitial O (−, spin 1/2), 10.71 eV for Ca on O (2−), 8.85 eV for Mg on O (−, spin 1/2), 9.84 eV for O on Ca (−, spin 1/2), 10.30 eV for O on Mg (−, spin 1/2) and 11.33 eV for Ca on O (−, spin 1/2). Where a defect costs more at a greater charge, by these energies it never takes that charge with the Fermi level in the gap. Around the Ca vacancy (2−), its 6 nearest O (at first 2.35 Å away) move about 0.15 Å outwards.", "HSE06 often falls short in a gap this wide. DD-RSH-CAM, a hybrid whose exact exchange follows the crystal's screening in r²SCAN, puts the band edges 7.5 eV apart, by our DFT code and without spin–orbit coupling. In oxides that is often 0.5 eV or more too wide. With its edges in place of HSE06's, the same defects would give a p-type limit of 1.37 eV and an n-type limit of 1.20 eV. In our tests on four oxides and nitrides, published n-type limits lay within about 0.2 eV of DD-RSH-CAM's, and three p-type ones between the two hybrids'.", "O on Ca (4+), O on Ca (3+), O on Mg (4+), O on Mg (+), O on Mg (3+) and the Ca vacancy (−) are left out, since each doesn't hold that charge here, and takes electrons from the valence band or from distant atoms. Ca on O (4−), Ca on O (3−), Mg on O (4−) and Mg on O (3−) are left out, since each doesn't hold that charge here, and gives electrons to the conduction band or to distant atoms. Whether a defect holds a charge was tested only in PBEsol or r²SCAN, so a state that is left out might be held with the Fermi level between r²SCAN's band edge and HSE06's. The p-type limit lies beyond r²SCAN's own band edge, so such a state could pin the Fermi level sooner. A hole or an electron in a wide orbital that is made of a band's own states is taken to move with that band's edge from r²SCAN to HSE06. The formation energies above include that change, which is 0.75 eV for Mg on O (2−).", "A self-trapped hole in the perfect crystal, which isn't counted here, costs nothing with the Fermi level 0.40 eV above the valence-band top, so by this method it pins the Fermi level there first."]}, "run_times": {"this_property": ["Our DFT code, r²SCAN single point (6 atoms, 144 k-points): 2 s on 4 vCPUs (Intel Xeon 6975P-C).", "Our DFT code, HSE06 single point with band energies (6 atoms, 72 k-points, bands at 1 k-point): 7 s on 16 vCPUs (AMD EPYC).", "Our DFT code, r²SCAN single point with band energies (6 atoms, 243 k-points, bands at 4 k-points): 4 s on 4 vCPUs (Intel Xeon 6975P-C).", "Our DFT code, r²SCAN DFPT Γ-point phonons, permittivity and Born charges with their ground state (6 atoms, 144 k-points, further k-points of its own for the field's response): 19 s on 4 vCPUs (AMD EPYC).", "pydefect, finite-size charge corrections, 114 runs: 2 to 4 s each on 4 vCPUs, summing to 4.3 min.", "Our DFT code, r²SCAN DFPT permittivity and Born charges with their ground state (6 atoms, 144 k-points, further k-points of its own for the field's response): 7 s on 4 vCPUs (Intel Xeon 6975P-C).", "Our DFT code, RPA@r²SCAN dielectric matrix at one q-point with its ground state (6 atoms, 9 k-points, 660 empty bands, 150 eV screening cutoff): 5 s on 4 vCPUs (AMD EPYC).", "Our DFT code, DD-RSH-CAM single point (6 atoms, 72 k-points): 11 s on 16 vCPUs (AMD EPYC).", "Our DFT code, DD-RSH-CAM's screened stand-in single point with band energies (6 atoms, 72 k-points, bands at 1 k-point): 7 s on 16 vCPUs (Intel Xeon).", "Its runs, timed or not, include those on the perfect crystal, and any on an element, but not those behind its hull of competing phases."]}}